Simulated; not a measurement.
{"formula": "Hf6NiSn2", "space_group": "P-62m", "property": "optical response and colour of a metal", "method": {"name": "r²SCAN", "program": "dft", "known_error": "In our tests on 21 metals, its reflectance near 633 nm missed the measured one by 4 percentage points in the median, but by 19 to 28 in copper, TiN and AuAl₂, and in an earlier test by 38 in VN."}, "notes": ["The spectrum is that of independent particles, without local fields or spin–orbit coupling. The free electrons' damping isn't calculated, but taken as 0.1 eV. The transitions between bands are smeared by 0.1 eV, and their lifetimes, which would smooth peaks and dips, are left out.", "A reflectance is a flat surface's at normal incidence, and the colour is that of its mirror reflection in daylight. They and ε are means over polarisations. The film is free-standing and has that mean ε, and the sunlight is AM1.5G. The sphere is far smaller than the wavelength, and a value for a range is a mean over photon energy. The dip is the lowest clear local minimum from 390 to 750 nm, and its place is only rough.", "The lowest plasmon is taken as the first energy at which ε₁ rises through zero with an ε₂ under 2, or under 5 if that zero is sharp. The strongest peak of energy loss can lie far higher. Over 8 eV ε₁ often grazes zero, so the plasmon can be many eV wide, and another zero could have counted. Its energy hasn't been tested against measurement."], "caution": "Some of these results are doubtful; see the notes after them.", "values": {"unscreened_plasma_energy_of_free_electrons_eV": 4.12, "least_unscreened_plasma_energy_over_polarisations_eV": 1.94, "polarisation_of_plasmon_and_onset": "along c", "lowest_plasmon_eV": 16.92, "interband_onset_eV": null, "reflectance_percent": {"450 nm": 45, "550 nm": 50, "633 nm": 53, "650 nm": 54}, "permittivity_at_633_nm": {"ε1": 0.27, "ε2": 20}, "dip_in_reflectance": {"wavelength_nm": 430, "reflectance_percent": 42}, "interband_ε2": {"0.5 eV": 44, "0.75 eV": 27, "1 eV": 19, "1.25 eV": 18, "1.5 eV": 25, "2 eV": 19, "3 eV": 12, "5 eV": 8.7}, "colour_CIELAB": {"L*": 76, "a*": 0, "b*": 5, "C*": 5}, "sunlight_absorbed_by_an_opaque_piece_percent": 45, "daylight_through_a_10_nm_film_percent": 26, "width_of_hyperbolic_range_eV": 0.0, "absorption_of_a_small_sphere_in_water_um2_per_um3": {"400 to 700 nm": 16, "700 to 1350 nm": 5.1}, "mean_interband_ε2_from_800_to_2500_nm": 25}, "structure": {"cell": {"a": 7.852, "c": 3.476}, "sites": [["Hf", "3f", 0.394, 0, 0], ["Hf", "3g", 0.7574, 0, 0.5], ["Ni", "1a", 0, 0, 0], ["Sn", "2d", "1/3", "2/3", 0.5]], "relaxed_in": "r²SCAN", "starting_structure": "a calculated one from the Alexandria database"}, "ground_state": {"method": "r²SCAN", "program": "dft", "energy_above_hull_meV_per_atom": 0, "magnetic_order": "none"}, "notes_on_the_results": {"notes": ["The free electrons' plasma energy is 4.12 eV (1.9 across c and 6.6 along c). The plasmon is given for light polarised along c, where the crystal conducts best. That polarisation's ε₁ first rises through zero at 3.36 eV, but with an ε₂ of 8.0 that is too damped to count as a plasmon. The lowest zero that is sharp, or has little loss, is the plasmon at 16.92 eV.", "Up to 8 eV, the mean ε₂ of the transitions between bands has local peaks of 25 at 1.6 eV and 13 at 3.4 eV. For light polarised along c, the ε₂ of the transitions between bands is already over 1 at 0.3 eV, the lowest energy that is looked at, so no onset is given. A clear window, in which it stays under 1 just above the plasmon, is looked for only where the plasmon lies under 5 eV.", "At 633 nm, by axis, ε is 1.3 + 20i across c and −1.9 + 19i along c.", "The absorption of a small sphere of it in water has no strong, clear peak between 0.5 and 5 eV, but rises to 49 μm² per μm³ by 5 eV. The sphere's plasmon needs ε₁ near −3.5 and a small ε₂.", "From 0.3 eV, the lowest energy that is looked at, to 3.35 eV, ε₁ is negative for one polarisation and positive for another, and that is the widest of several such stretches. But to count as hyperbolic it has to be larger in size than ε₂ in both, and no such range is 0.05 eV wide. Within that stretch it comes nearest at 1.22 eV, where ε is 17 + 20i across c and −12 + 14i along c.", "Its free electrons move almost only along one direction. Such a metal often opens a gap by a Peierls distortion, which needs a larger cell or less symmetry than the relaxation allows."]}, "run_times": {"this_property": ["r²SCAN single point with independent-particle optics (9 atoms, 468 k-points, 193 bands, k·p interpolation between the k-points): 2.2 min on 4 vCPUs (AMD EPYC)."]}}